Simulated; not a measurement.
{"formula": "Rb2CeAu2Se4", "space_group": "C2/m", "property": "effective masses", "method": {"name": "r²SCAN+rVV10 without spin–orbit coupling or phonons, as the bare bands' conductivity masses, averaged over each edge's carriers at 300 K", "program": "The DFT code and BoltzTraP2 26.3.1"}, "notes": ["A carrier's mass is the harmonic mean over directions.", "The distance to the next band is the least at one k-point, among the states within 0.1 eV of the edge.", "Spin–orbit coupling on its heavy atoms can change the masses markedly.", "Values are capped at 50 mₑ. A heavier mass is only rough, and the interpolation's noise can make it far too light.", "Coordinates of k are in the reciprocal axes of the conventional cell.", "The remaining notes are on the crystal's structure and ground state.", "r²SCAN leaves the 4f electron of trivalent Ce at the Fermi level, which can make an insulator a metal. A partly filled 4f shell has several states in r²SCAN, and a calculation can end in one that is up to 0.1 eV per atom above the lowest.", "The ground state's two gaps alone don't show whether spin–orbit coupling has inverted the bands."], "caution": "Some of these results are doubtful; see the notes after them.", "values": {"electron_mass_mₑ": 19, "electron_masses_by_direction_mₑ": {"along b": 6.6, "at 23° from [10−1]": "over 50", "at 13° from [101]": "over 50"}, "electron_density_of_states_mass_mₑ": 26, "effective_density_of_conduction_states_at_300_K_per_cm3": 3.3e+21, "conduction_bottom_at": "zone-boundary point k = (0.5, 0.5, 0)", "distance_to_the_next_conduction_band_eV": 0.0, "hole_mass_mₑ": 1.1, "hole_masses_by_direction_mₑ": {"along b": 0.38, "at 3° from a": 7.3, "at 3° from the normal to the ab plane": 41}, "hole_density_of_states_mass_mₑ": 3.0, "effective_density_of_valence_states_at_300_K_per_cm3": 1.3e+20, "valence_top_at": "Γ", "distance_to_the_next_valence_band_eV": 0.51}, "structure": {"cell": {"a": 15.258, "b": 4.228, "c": 8.133, "beta": 109.18}, "sites": [["Rb", "4i", 0.1342, 0, 0.5747], ["Ce", "2a", 0, 0, 0], ["Au", "4i", 0.3258, 0, 0.0104], ["Se", "4i", 0.1952, 0, 0.1955], ["Se", "4i", 0.4891, 0, 0.24]], "relaxed_in": "r²SCAN+rVV10", "starting_structure": "a calculated one from the Alexandria database"}, "ground_state": {"method": "r²SCAN+rVV10", "program": "dft", "energy_above_hull_meV_per_atom": 53, "magnetic_order": "none"}, "notes_on_the_results": {"notes": ["Electrons, whose edge lies at the zone-boundary point k = (0.5, 0.5, 0): 6.60 mₑ along b, 420 at 23° from [10−1] and 930 at 13° from [101], with a harmonic mean of 19.4. Their density-of-states mass, with all bands and valleys, is 26.1 mₑ. At the edge's own wavevector, the next band lies 0.01 eV higher. Among the states within 0.1 eV of the edge, that vertical distance falls to zero.", "The gap of these bands, 0.18 eV, is well under HSE06's with spin–orbit coupling, 0.79, so their edges may be other states than the real ones, or have other shapes.", "The conduction band may be cerium's 4f, which r²SCAN misplaces.", "The remaining notes are on the crystal's structure and ground state.", "In r²SCAN+rVV10, a gap as narrow as this crystal's is often half the real one, or less.", "Its Ce comes out tetravalent, with no moment, which is doubtful in a compound without N, O, F or Cl: in our tests Ce was trivalent in all 30 such compounds that had a gap and a measured structure, though most of their formulas ask for that. So the real crystal, if it exists, may have moments on Ce, and then a narrower gap or none, whatever the method's usual error."], "on_the_method": {"known_error": "We have no test on bands as narrow as its electrons', whose masses depend strongly on the functional, and whose real carriers often hop as small polarons."}}, "run_times": {"this_property": ["r²SCAN+rVV10 single point with band energies, 6 runs (9 atoms, 96 k-points): from 15 s (bands at 58 k-points) to 25 s (bands at 320 k-points) on 16 vCPUs (Intel Xeon), summing to 2.0 min.", "r²SCAN+rVV10 single point with band energies (9 atoms, 96 k-points, bands at 1 k-point): 31 s on 4 vCPUs (Intel Xeon).", "BoltzTraP2, band interpolation and Boltzmann transport (9 atoms, 8 bands, 629 irreducible k-points): 24 s on 4 vCPUs (AMD EPYC).", "Together these used 36 vCPU-minutes."]}}